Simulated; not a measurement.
{"material": "YSe on AlN(000-1)", "family": "contacts to nitride semiconductors", "design": {"semiconductor": "AlN", "face": "(000-1)", "contact": "YSe"}, "name": "YSe on AlN(000-1)", "semiconductor": "AlN", "semiconductor_face": "(000-1)", "contact": "YSe", "contact_structure": "relaxed from COD 1538958", "contact_space_group": "Fm-3m", "spin": "none, so any magnetic order is left out", "terminating_element": null, "segregated_element": null, "method": "Periodic cells of alternating semiconductor and contact, each with two interfaces and its own orientation of the contact, which takes the strain. The learned potential PET-MAD chose each cell's endings and arrangement. Our DFT code then relaxed all but the semiconductor's middle in r²SCAN (PAW, 480 eV). A barrier joins r²SCAN's Fermi level to the bulk's HSE06 band edges through the electrostatic potential in that middle, with spin–orbit coupling in the valence edge. It is the named face's, and the interface energy is the mean of that face's and the opposite one's. The interface energy is against the bulk semiconductor and the strained contact, whose strain energy is the learned potential's, at the chemical potentials given, which are in the middle of any range that is left free, and against the pure element for any added atoms. That with no reservoir has each cell at the potentials that favour it least, of those that the two crystals allow. A relaxation has settled once its forces are under 0.12 eV/Å and the next step promises under 0.03 eV, or once they are under 0.35 eV/Å and two steps have gained under 0.03 eV.", "check_against_measurements": {"summary": "This method failed its comparison with measurements on such contacts. Against published electron barriers of 13 contacts on GaN and AlN, it was 1.16 eV off (root mean square), though studies of n-type and p-type layers differ by more than that among themselves. Within one study, the difference between two contacts was 1.00 eV off, which is worse than the 0.42 eV of predicting none. AlGaN₂, BN, most compounds and interface energies are unchecked. That comparison came before the search was made to favour stoichiometric faces, and a rerun of most of its cases was still worse than predicting none. The calculated gaps of GaN and AlN are 3.15 and 5.61 eV, against a measured 3.43 (Liu et al., MRS Proceedings) and 6.02 (Physical Review B 82, 075208, 2010). So these values are this method's, and aren't known to be a real contact's.", "properties": {}}, "notes": ["with one cell, the barrier is that of the arrangement found, and another search could give a different one", "on this polar face the barrier is rough, as the potential's slope in the semiconductor's middle is followed in a straight line to the face", "every interface is clean and at 0 K; the search lets the outer 3 to 4 Å of each crystal mix, which for a reactive metal can take up most or all of the contact, as that may be only 11 Å thick", "the search is short and can miss the lowest arrangement, and the barriers have no image lowering or band bending", "the k-mesh is shifted to leave out the zone's centre, so states at a band's very edge aren't sampled; a negative barrier means that the Fermi level lies in the band, and its size is rough", "VASP supplied the band edges' small steps from the k-mesh to the true extrema, and the spin–orbit shift", "in choosing the cells, any more or less N than a stoichiometric face has was priced at whichever end of the semiconductor's range of chemical potentials favours it least", "the search could add or remove outer atoms, so the element that meets the contact needn't be the one that usually ends this face"], "caution": "Some of these results are doubtful; see the notes after them.", "electron_barrier_eV": 2.0, "hole_barrier_eV": 3.61, "hse06_band_gap_eV": 5.61, "interface_energy_J_per_m2": 1.44, "interface_energy_with_no_reservoir_J_per_m2": 1.72, "values_are": "means over the cells", "cells_without_a_result": 0, "barrier_standard_error_eV": 0.27, "barrier_standard_error_is": "from the 0.27 eV by which such a contact's cells usually scatter", "chemical_potentials_against_the_elements_eV": {"Al": -1.63, "N": -1.63, "Y": -2.03, "Se": -2.03}, "cells": [{"contact_face": "(111)", "contact_strains_percent": [0.9, 0.9], "area_angstrom2": 58.5, "formula": "Al63N63Se16Y15", "electron_barrier_eV": 2.0, "hole_barrier_eV": 3.61, "interface_energy_J_per_m2": 1.44, "rough_electron_barrier_at_the_opposite_face_eV": 0.74, "k_mesh": [4, 4, 1], "largest_force_eV_per_angstrom": 0.161, "relaxation_settled": false, "thickest_mixed_layer_angstrom": 0.0, "contact_atoms": 31, "contact_atoms_over_3.6_angstrom_from_the_semiconductors": 22, "structure_from_the_learned_potential": {"lattice_angstrom": [[6.212, 5.38, 0.0], [-7.765, 2.69, 0.0], [0.803, -3.143, 36.277]], "species": ["Se", "Se", "Se", "Se", "Y", "Y", "Y", "Y", "Se", "Se", "Se", "Se", "Al", "Al", "Al", "Al", "Al", "Al", "Al", "N", "N", "N", "N", "N", "N", "N", "Al", "Al", "Al", "Al", "Al", "Al", "Al", "N", "N", "N", "N", "N", "N", "N", "Al", "Al", "Al", "Al", "Al", "Al", "Al", "N", "N", "N", "N", "N", "N", "N", "Al", "Al", "Al", "Al", "Al", "Al", "Al", "N", "N", "N", "N", "N", "N", "N", "Al", "Al", "Al", "Al", "Al", "Al", "Al", "N", "N", "N", "N", "N", "N", "N", "Al", "Al", "Al", "Al", "Al", "Al", "Al", "N", "N", "N", "N", "N", "N", "N", "Al", "Al", "Al", "Al", "Al", "Al", "Al", "N", "N", "N", "N", "N", "N", "N", "Al", "Al", "Al", "Al", "Al", "Al", "Al", "N", "N", "N", "N", "N", "N", "N", "Al", "Al", "Al", "Al", "Al", "Al", "Al", "N", "N", "N", "N", "N", "N", "N", "Y", "Y", "Y", "Se", "Se", "Se", "Se", "Y", "Y", "Y", "Y", "Se", "Se", "Se", "Se", "Y", "Y", "Y", "Y"], "cartesian_positions_angstrom": [[-0.002, 7.177, -15.765], [0.764, 3.13, -15.751], [-3.108, 4.477, -15.752], [3.878, 5.843, -15.726], [3.096, 3.581, -14.25], [-0.776, 4.959, -14.218], [0.026, 0.871, -14.209], [-3.922, 2.24, -14.207], [-1.553, 2.688, -12.665], [-5.409, 4.096, -12.42], [-2.4, 6.714, -12.424], [1.574, 5.326, -12.421], [-1.551, 2.69, -10.25], [1.584, 2.62, -10.207], [3.032, 5.391, -10.205], [-3.056, 5.443, -10.208], [-1.592, 7.996, -10.13], [0.089, 5.38, -10.136], [-4.699, 2.763, -10.125], [0.039, 3.563, -9.738], [-1.59, 0.875, -9.738], [-3.103, 3.632, -9.737], [3.108, 3.587, -9.72], [-6.287, 3.555, -9.594], [-1.482, 6.225, -9.596], [1.566, 6.359, -9.592], [0.011, 3.577, -7.734], [-1.565, 0.893, -7.733], [-3.101, 3.6, -7.733], [3.107, 3.586, -7.724], [-1.536, 6.26, -7.668], [-6.233, 3.581, -7.666], [1.56, 6.297, -7.666], [-1.551, 2.689, -7.222], [3.11, 5.375, -7.194], [1.557, 2.693, -7.194], [-3.108, 5.38, -7.194], [-4.651, 2.714, -7.179], [6.189, 5.372, -7.178], [0.02, 5.361, -7.177], [-4.653, 2.698, -5.239], [-3.108, 5.378, -5.248], [-1.552, 2.689, -5.26], [0.006, 5.37, -5.239], [-0.009, -0.001, -5.239], [1.554, 2.693, -5.248], [3.11, 5.377, -5.248], [-6.215, 3.586, -4.711], [3.106, 3.586, -4.706], [-3.099, 3.587, -4.706], [-1.552, 6.272, -4.711], [-1.557, 0.901, -4.706], [-0.001, 3.579, -4.706], [1.556, 6.278, -4.711], [-6.212, 3.586, -2.781], [3.106, 3.586, -2.781], [-3.106, 3.586, -2.781], [-1.553, 6.276, -2.781], [-1.553, 0.897, -2.781], [0.0, 3.586, -2.781], [1.553, 6.276, -2.781], [-4.659, 2.69, -2.193], [-3.106, 5.38, -2.193], [-1.553, 2.69, -2.193], [0.0, 5.38, -2.193], [0.0, 0.0, -2.193], [1.553, 2.69, -2.193], [3.106, 5.38, -2.193], [-4.659, 2.69, -0.294], [-3.106, 5.38, -0.294], [-1.553, 2.69, -0.294], [0.0, 5.38, -0.294], [0.0, 0.0, -0.294], [1.553, 2.69, -0.294], [3.106, 5.38, -0.294], [-6.212, 3.586, 0.294], [3.106, 3.586, 0.294], [-3.106, 3.586, 0.294], [-1.553, 6.276, 0.294], [-1.553, 0.897, 0.294], [0.0, 3.586, 0.294], [1.553, 6.276, 0.294], [-6.212, 3.586, 2.193], [3.106, 3.586, 2.193], [-3.106, 3.586, 2.193], [-1.553, 6.276, 2.193], [-1.553, 0.897, 2.193], [0.0, 3.586, 2.193], [1.553, 6.276, 2.193], [-4.659, 2.69, 2.781], [-3.106, 5.38, 2.781], [-1.553, 2.69, 2.781], [0.0, 5.38, 2.781], [0.0, 0.0, 2.781], [1.553, 2.69, 2.781], [3.106, 5.38, 2.781], [-4.653, 2.69, 4.669], [-3.105, 5.38, 4.672], [-1.554, 2.697, 4.674], [-0.002, 5.384, 4.669], [-0.004, -0.005, 4.674], [1.561, 2.688, 4.674], [3.105, 5.375, 4.669], [-6.21, 3.577, 5.27], [3.115, 3.586, 5.298], [-3.109, 3.594, 5.297], [-1.558, 6.269, 5.298], [-1.561, 0.899, 5.271], [0.008, 3.592, 5.27], [1.553, 6.276, 5.281], [0.022, 3.596, 7.141], [-1.572, 0.91, 7.142], [-6.214, 3.563, 7.141], [1.553, 6.276, 7.154], [3.127, 3.572, 7.188], [-3.104, 3.612, 7.187], [-1.575, 6.265, 7.188], [-1.533, 2.71, 7.744], [6.185, 5.387, 7.746], [1.561, 2.662, 7.745], [0.008, 5.39, 7.794], [3.093, 5.38, 7.796], [-4.652, 2.678, 7.795], [-3.105, 5.379, 7.892], [-1.472, 2.757, 9.592], [1.572, 2.588, 9.592], [-0.095, 0.036, 9.593], [-0.025, 5.391, 9.658], [-4.632, 2.708, 9.658], [3.11, 5.35, 9.66], [-3.104, 5.381, 9.872], [0.088, 3.597, 10.284], [-1.606, 0.967, 10.283], [-6.244, 3.505, 10.286], [-1.512, 6.349, 10.357], [3.023, 3.584, 10.358], [-3.061, 3.515, 10.358], [1.552, 6.277, 10.544], [-0.302, 7.412, 11.968], [-2.73, 1.945, 11.972], [1.499, 4.082, 11.974], [-1.412, 3.587, 13.937], [2.298, 2.126, 13.937], [5.385, 5.021, 13.939], [1.568, 6.267, 13.992], [-3.086, 5.372, 15.493], [-6.275, 2.728, 15.721], [-2.231, 1.382, 15.723], [0.8, 3.934, 15.724], [-3.864, 3.168, 17.212], [0.018, 1.789, 17.336], [-0.785, 5.805, 17.208], [3.161, 4.46, 17.209], [5.456, 4.91, 18.901], [1.576, 6.264, 18.871], [2.363, 2.241, 18.904], [-1.542, 3.594, 18.905]]}, "structure_relaxed_in_r2scan": {"lattice_angstrom": [[6.212, 5.38, 0.0], [-7.765, 2.69, 0.0], [1.189, -3.316, 36.257]], "species": ["Se", "Se", "Se", "Se", "Y", "Y", "Y", "Y", "Se", "Se", "Se", "Se", "Al", "Al", "Al", "Al", "Al", "Al", "Al", "N", "N", "N", "N", "N", "N", "N", "Al", "Al", "Al", "Al", "Al", "Al", "Al", "N", "N", "N", "N", "N", "N", "N", "Al", "Al", "Al", "Al", "Al", "Al", "Al", "N", "N", "N", "N", "N", "N", "N", "Al", "Al", "Al", "Al", "Al", "Al", "Al", "N", "N", "N", "N", "N", "N", "N", "Al", "Al", "Al", "Al", "Al", "Al", "Al", "N", "N", "N", "N", "N", "N", "N", "Al", "Al", "Al", "Al", "Al", "Al", "Al", "N", "N", "N", "N", "N", "N", "N", "Al", "Al", "Al", "Al", "Al", "Al", "Al", "N", "N", "N", "N", "N", "N", "N", "Al", "Al", "Al", "Al", "Al", "Al", "Al", "N", "N", "N", "N", "N", "N", "N", "Al", "Al", "Al", "Al", "Al", "Al", "Al", "N", "N", "N", "N", "N", "N", "N", "Y", "Y", "Y", "Se", "Se", "Se", "Se", "Y", "Y", "Y", "Y", "Se", "Se", "Se", "Se", "Y", "Y", "Y", "Y"], "cartesian_positions_angstrom": [[-0.216, 7.408, -15.709], [0.433, 3.405, -15.873], [-3.463, 4.6, -15.707], [3.461, 6.187, -15.718], [2.758, 3.819, -14.345], [-1.124, 5.182, -14.226], [-0.32, 1.134, -14.3], [-4.394, 2.554, -13.548], [-1.766, 2.912, -12.602], [-6.017, 4.616, -12.575], [-2.683, 6.942, -12.408], [1.228, 5.382, -12.428], [-1.586, 2.722, -10.24], [1.545, 2.616, -10.247], [3.038, 5.395, -10.257], [-3.079, 5.438, -10.216], [-1.579, 8.022, -10.24], [0.098, 5.376, -10.179], [-4.634, 2.68, -10.446], [0.015, 3.567, -9.693], [-1.58, 0.892, -9.725], [-3.114, 3.655, -9.677], [3.085, 3.589, -9.709], [-6.24, 3.532, -9.663], [-1.489, 6.242, -9.646], [1.579, 6.31, -9.563], [0.006, 3.577, -7.763], [-1.56, 0.894, -7.776], [-3.12, 3.599, -7.774], [3.094, 3.591, -7.763], [-1.532, 6.267, -7.732], [-6.21, 3.564, -7.772], [1.565, 6.296, -7.709], [-1.559, 2.688, -7.198], [3.116, 5.375, -7.169], [1.555, 2.677, -7.188], [-3.109, 5.393, -7.188], [-4.655, 2.706, -7.15], [6.203, 5.376, -7.182], [0.009, 5.366, -7.159], [-4.659, 2.698, -5.257], [-3.108, 5.384, -5.273], [-1.554, 2.689, -5.279], [0.003, 5.374, -5.257], [-0.003, 0.002, -5.271], [1.554, 2.687, -5.275], [3.112, 5.376, -5.264], [-6.216, 3.587, -4.686], [3.105, 3.584, -4.686], [-3.101, 3.591, -4.688], [-1.553, 6.276, -4.69], [-1.553, 0.899, -4.687], [-0.0, 3.58, -4.689], [1.556, 6.277, -4.687], [-6.212, 3.586, -2.781], [3.106, 3.586, -2.781], [-3.106, 3.586, -2.781], [-1.553, 6.276, -2.781], [-1.553, 0.897, -2.781], [0.0, 3.586, -2.781], [1.553, 6.276, -2.781], [-4.659, 2.69, -2.193], [-3.106, 5.38, -2.193], [-1.553, 2.69, -2.193], [0.0, 5.38, -2.193], [0.0, 0.0, -2.193], [1.553, 2.69, -2.193], [3.106, 5.38, -2.193], [-4.659, 2.69, -0.294], [-3.106, 5.38, -0.294], [-1.553, 2.69, -0.294], [0.0, 5.38, -0.294], [0.0, 0.0, -0.294], [1.553, 2.69, -0.294], [3.106, 5.38, -0.294], [-6.212, 3.586, 0.294], [3.106, 3.586, 0.294], [-3.106, 3.586, 0.294], [-1.553, 6.276, 0.294], [-1.553, 0.897, 0.294], [0.0, 3.586, 0.294], [1.553, 6.276, 0.294], [-6.212, 3.586, 2.193], [3.106, 3.586, 2.193], [-3.106, 3.586, 2.193], [-1.553, 6.276, 2.193], [-1.553, 0.897, 2.193], [0.0, 3.586, 2.193], [1.553, 6.276, 2.193], [-4.659, 2.69, 2.781], [-3.106, 5.38, 2.781], [-1.553, 2.69, 2.781], [0.0, 5.38, 2.781], [0.0, 0.0, 2.781], [1.553, 2.69, 2.781], [3.106, 5.38, 2.781], [-4.654, 2.691, 4.683], [-3.107, 5.38, 4.687], [-1.555, 2.696, 4.69], [-0.004, 5.383, 4.683], [-0.005, -0.006, 4.689], [1.56, 2.688, 4.689], [3.105, 5.374, 4.684], [-6.211, 3.577, 5.258], [3.112, 3.586, 5.283], [-3.109, 3.594, 5.28], [-1.558, 6.269, 5.281], [-1.56, 0.9, 5.257], [0.008, 3.591, 5.257], [1.553, 6.276, 5.26], [0.023, 3.596, 7.155], [-1.573, 0.908, 7.156], [-6.212, 3.563, 7.158], [1.553, 6.277, 7.158], [3.128, 3.573, 7.204], [-3.108, 3.612, 7.2], [-1.578, 6.264, 7.201], [-1.535, 2.71, 7.708], [6.187, 5.386, 7.714], [1.561, 2.663, 7.719], [0.007, 5.392, 7.755], [3.09, 5.381, 7.759], [-4.652, 2.676, 7.764], [-3.106, 5.377, 7.854], [-1.481, 2.755, 9.584], [1.574, 2.593, 9.603], [-0.092, 0.033, 9.595], [-0.023, 5.394, 9.652], [-4.628, 2.695, 9.667], [3.101, 5.359, 9.661], [-3.11, 5.382, 9.907], [0.079, 3.596, 10.22], [-1.602, 0.967, 10.217], [-6.241, 3.506, 10.228], [-1.513, 6.346, 10.305], [3.022, 3.593, 10.311], [-3.06, 3.518, 10.311], [1.55, 6.271, 10.44], [-0.304, 7.436, 12.003], [-2.642, 1.947, 12.033], [1.446, 4.114, 12.005], [-1.336, 3.725, 13.813], [2.37, 2.192, 13.846], [5.368, 5.175, 13.831], [1.59, 6.348, 13.914], [-3.028, 5.493, 15.46], [-6.252, 2.872, 15.663], [-2.168, 1.501, 15.677], [0.834, 4.008, 15.673], [-3.814, 3.262, 17.183], [0.051, 1.904, 17.298], [-0.737, 5.898, 17.161], [3.191, 4.569, 17.134], [5.485, 5.041, 18.79], [1.632, 6.304, 18.866], [2.395, 2.368, 18.762], [-1.466, 3.639, 18.915]]}}], "notes_on_the_results": {"notes": ["the relaxation of cell 1 stopped before it had settled, so those values aren't a fully relaxed interface's", "the search could add or remove atoms at the chemical potentials given, as if from a reservoir, and the interface energy includes what that gained; had the two crystals been their only source, with pure elements left over, the same cells would give 1.72 J/m², or less if those elements reacted in turn"]}, "run_times": ["structure search with the learned potential PET-MAD (157 atoms): 986 s on 16 vCPUs (AMD EPYC).", "r²SCAN relaxation in our DFT code (157 atoms): 390 s on 16 vCPUs (AMD EPYC).", "r²SCAN single point in our DFT code (157 atoms): 442 s on 16 vCPUs (AMD EPYC)."]}